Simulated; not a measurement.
{"formula": "Ba4MnSb3O12", "space_group": "Im-3m", "property": "lattice thermal conductivity", "of": {"temperature_K": 300}, "method": {"name": "the phonons' Boltzmann equation with three-phonon, four-phonon and isotope scattering but none by electrons or spins, and wave-like tunnelling between branches, on forces from r²SCAN+U", "program": "The DFT code, phono3py 4.13 and FourPhonon 1.3, with our own scripts for the force constants and the isotopes' scattering", "known_error": "In our test on six metals, against the lattice's part in published calculations that have the electrons' scattering, three came within 15% and three were about 2 to 4 times too high, and four carbides and nitrides that we checked for their high values were 4 to 9 times too high. Our tests used an earlier version of our scripts."}, "notes": ["The crystal is taken as perfectly ordered, and any mixing of its elements on one kind of site, as in a solid solution, would usually lower the conductivity, and greatly if their masses differ widely.", "The conductivity is a mean over directions, for the perfect lattice as it is at 0 K, whether or not that survives to this temperature.", "The force constants were fitted to the forces in 18 randomly displaced supercells, without the long-range forces of Born charges, which need a gap.", "The strongest bonds set the cubic forces' share, which says little of a loosely held atom.", "The carriers' medians are weighted by the heat that each mode carries, and that of the free path needn't be the product of the other two. These medians follow whichever modes still carry the heat, so more scattering can raise them.", "Branches are counted from the lowest at each wavevector.", "The phonons' mesh has 343 wavevectors, and a listed mode's share of the heat is that of all its equivalent wavevectors together. The modes nearest Γ also stand for the longer waves that the mesh misses, so their shares, and those of the lowest frequencies, depend on the mesh.", "Tunnelling between branches is in the conductivity, and is left out of the shares of the heat and of the medians.", "This cell is nearly made up of copies of a smaller one, whose branches it folds together, so tunnelling's share isn't settled. In our test, on structures that a learned potential relaxed and with its forces, practically pure MgO, Si and AlN in cells of 16 to 64 atoms got 11 to 25% less conductivity than in their own cells, and up to 22% of it counted as tunnelling, against under 1%.", "The heat capacity and the diffusivity too are the vibrations' alone.", "The supercells' electrons are smeared by 0.2 eV, which weakens any anomaly that comes from the Fermi surface.", "Wavevectors q are in the reciprocal axes of the conventional cell.", "The values leave out spin–orbit coupling.", "The remaining notes are on the crystal's structure and ground state.", "A non-collinear magnetic order, of which none was calculated, may be lower.", "r²SCAN+U can choose the wrong magnetic order, or give one to a crystal that really has none."], "caution": "Some of these results are doubtful; see the notes after them.", "structure": {"cell": {"a": 8.305}, "sites": [["Ba", "8c", 0.25, 0.25, 0.25], ["Mn", "2a", 0, 0, 0], ["Sb", "6b", 0, 0.5, 0.5], ["O", "12d", 0.25, 0, 0.5], ["O", "12e", 0.2617, 0, 0]], "relaxed_in": "r²SCAN+U (U = 1.7 eV on Mn)", "starting_structure": "a calculated one from the Alexandria database"}, "values": {"conductivity_W_per_m_K": 3.7, "isotopically_pure_conductivity_W_per_m_K": 3.7, "conductivity_in_100_nm_grains_W_per_m_K": 2.8, "frequency_below_which_heat_is_carried_in_100_nm_grains_cm-1": {"50%": 78, "90%": 265}, "percent_of_heat_by_the_lowest_three_branches_in_100_nm_grains": 49, "lattice_thermal_diffusivity_mm2_per_s": 1.5, "isochoric_heat_capacity_MJ_per_m3_K": 2.48, "heat_carriers": {"median_free_path_nm": 25, "median_speed_km_per_s": 2.9, "median_lifetime_ps": 7.5, "percent_of_heat_capacity_that_carries_half_the_heat": 0.78}, "frequency_below_which_heat_is_carried_cm-1": {"50%": 61, "90%": 203}, "percent_of_heat_by_frequency_cm-1": {"0 to 50": 44, "50 to 100": 25, "100 to 150": 13, "150 to 200": 8, "200 to 250": 3, "250 to 300": 2, "300 to 350": 2, "over 350": 3}, "percent_of_heat_by_branch": {"1": 18, "2": 25, "3": 17, "4": 6, "5": 1, "6": 1, "7 to 60": 32}, "modes_that_carry_the_most_heat": [{"branch": 3, "at": "q = (1/7, 1/7, 0)", "equivalent_wavevectors": 12, "frequency_cm-1": 48, "speed_km_per_s": 5.6, "lifetime_ps": 16, "percent_of_heat": 14.5}, {"branch": 2, "at": "q = (1/7, 1/7, 0)", "equivalent_wavevectors": 12, "frequency_cm-1": 28, "speed_km_per_s": 3.4, "lifetime_ps": 34, "percent_of_heat": 11.0}, {"branch": 1, "at": "q = (1/7, 1/7, 0)", "equivalent_wavevectors": 12, "frequency_cm-1": 27, "speed_km_per_s": 3.1, "lifetime_ps": 18, "percent_of_heat": 5.2}, {"branch": 4, "at": "q = (2/7, 1/7, 1/7)", "equivalent_wavevectors": 24, "frequency_cm-1": 78, "speed_km_per_s": 4.4, "lifetime_ps": 6.3, "percent_of_heat": 5.1}, {"branch": 2, "at": "q = (2/7, 1/7, 1/7)", "equivalent_wavevectors": 24, "frequency_cm-1": 46, "speed_km_per_s": 2.9, "lifetime_ps": 11, "percent_of_heat": 3.9}, {"branch": 1, "at": "q = (2/7, 1/7, 1/7)", "equivalent_wavevectors": 24, "frequency_cm-1": 45, "speed_km_per_s": 2.8, "lifetime_ps": 9.3, "percent_of_heat": 3.1}, {"branch": 3, "at": "q = (2/7, 0, 0)", "equivalent_wavevectors": 6, "frequency_cm-1": 64, "speed_km_per_s": 4.9, "lifetime_ps": 9.0, "percent_of_heat": 2.6}, {"branch": 1, "at": "q = (2/7, 0, 0)", "equivalent_wavevectors": 6, "frequency_cm-1": 39, "speed_km_per_s": 3.1, "lifetime_ps": 21, "percent_of_heat": 2.5}], "heat_capacity_weighted_anharmonic_linewidth_percent_of_frequency": 3.1, "cubic_forces_at_classical_thermal_displacements_percent_of_harmonic": 18, "four_phonon_percent_of_heat_carrying_phonons_scattering": 9, "tunnelling_percent_of_conductivity": null}, "ground_state": {"method": "r²SCAN+U", "program": "dft", "energy_above_hull_meV_per_atom": 25, "magnetic_order": "antiferromagnetic"}, "notes_on_the_results": {"notes": ["The isotopes' scattering is by Tamura's formula, with each atom's density of modes from our own sum over 16,666 wavevectors, in place of phono3py's widths.", "The forces are those of the antiferromagnetic state that was calculated, at 0 K. Its spins or orbitals then have less symmetry than the crystal, so the fit averages the force constants over their domains, and misses the harmonic forces by 1.8%. Heat that the spins carry is left out, and so is their scattering of phonons. That scattering would lower the lattice's part, above all where the spins are disordered.", "In r²SCAN+U the crystal has no gap, or one of under 0.1 eV. Heat that electrons carry, which is most of a good metal's, is left out, and so is their scattering of phonons. In our test, InAs, InSb and black phosphorus, whose calculated gaps are under 0.1 eV, came within 13% of their measured conductivities. Cu, TiC and θ-TaN came within 15% of the lattice's part in published calculations that have that scattering, but W was 4 times as high. Al was about 2 to 3.5 times as high as published even without it. TiN, HfN, TaC and NbC, which were checked for their high values, were 4 to 9 times as high as published lattice parts.", "The conductivity may not be converged, since the mesh of phonons has only 343 wavevectors.", "The conductivity would be 9% higher without four-phonon scattering, and unchanged in the relaxation-time approximation.", "Our own correction for the longest sound waves, which phono3py's mesh samples poorly, gives 14% of the conductivity.", "The grains' walls are taken to scatter every phonon. The conductivity in grains includes 0.53 W/(m K) of tunnelling, which was calculated again with the walls' scattering added to the modes' widths.", "Tunnelling isn't calculated again for the mean values without four-phonon scattering and with one isotope of each element, but is held at 0.53 W/(m K).", "By the fitted force constants, the lowest optical mode at Γ is 73 cm⁻¹, with 100% of its kinetic energy on Ba; and the lowest mode of the waves that double the cell, at N, is 73 cm⁻¹, moving the atoms mostly across the wavevector, with 64% of its kinetic energy on Ba, 26% on Sb and 10% on O. A mode can be low because its atoms are heavy, so these shares needn't show which atom is held most loosely.", "A separate calculation of its harmonic spectrum, by frozen waves, found no imaginary mode at its own wavevectors.", "The remaining notes are on the crystal's structure and ground state.", "The crystal comes out as a metal with its U, which suits insulators: a U favours moments, and an order of charges or orbitals that would open a gap can be missed."]}, "run_times": {"this_property": ["Drawing of randomly displaced supercells: 2 s on 4 vCPUs (Intel Xeon).", "r²SCAN+U single point, 22 runs (spin-polarised): from 2.8 min (160 atoms, 8 k-points) to 9.7 min (200 atoms, 18 k-points) on 16 vCPUs (AMD EPYC), summing to 1.8 h.", "phono3py and FourPhonon, phonon Boltzmann transport with three-phonon scattering and randomly sampled four-phonon processes, after a fit of force constants to given forces (20 atoms, 343 three-phonon q-points): 2.1 min on 16 vCPUs (AMD EPYC).", "Together these used 29 vCPU-hours."]}}